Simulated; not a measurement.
{"formula": "C6H14MgN8O14", "space_group": "P-1", "property": "electric field gradients and quadrupole couplings", "method": {"name": "r²SCAN+rVV10", "program": "dft", "known_error": "In our tests on 74 crystals, 83 quadrupole couplings of various elements lay typically 10% from the measured ones, and within 25% four times in five, though small ones can be far off."}, "notes": ["The gradients are for atoms at rest. Vzz is the tensor's principal value of largest size. A coupling is the size of eQVzz/h, for the isotope's tabulated quadrupole moment Q (Stone, IAEA, INDC(NDS)-0833, 2021). A site's number counts its element's sites in the structure's order.", "Our tests had no ²H, and no ¹⁴N in a molecule. Where water or a CH₃, NH₃ or NH₄ group turns, a measured coupling is an average, and can be far smaller.", "The remaining notes are on the crystal's structure and ground state.", "In a crystal of molecules, the gap in r²SCAN+rVV10 was typically 35 to 45% narrower than by G₀W₀ in our tests."], "caution": "Some of these results are doubtful; see the notes after them.", "structure": {"cell": {"a": 6.138, "b": 7.788, "c": 8.955, "alpha": 76.14, "beta": 80.4, "gamma": 78.33}, "sites": [["Mg", "1a", 0, 0, 0], ["C", "2i", 0.2832, 0.6735, 0.4629], ["C", "2i", 0.3498, 0.6729, 0.6042], ["C", "2i", 0.4605, 0.2405, 0.44], ["O", "2i", 0.0662, 0.5427, 0.7531], ["O", "2i", 0.1512, 0.218, 0.9691], ["O", "2i", 0.1016, -0.0102, 0.7701], ["O", "2i", 0.1626, 0.1167, 0.4218], ["O", "2i", 0.2878, 0.8289, 0.0596], ["O", "2i", 0.3513, 0.5502, 0.8637], ["O", "2i", 0.3868, 0.1948, 0.2129], ["N", "2i", 0.2518, 0.5856, 0.7495], ["N", "2i", 0.3277, 0.1822, 0.3523], ["N", "2i", 0.4219, 0.7527, 0.3469], ["N", "2i", 0.4226, 0.1936, 0.5941], ["H", "2i", -0.0079, 0.0281, 0.3001], ["H", "2i", 0.0868, 0.3371, 0.9164], ["H", "2i", 0.1456, 0.6194, 0.4413], ["H", "2i", 0.2088, 0.0657, 0.7074], ["H", "2i", 0.2268, 0.2314, 0.0512], ["H", "2i", 0.3599, 0.8006, 0.1557], ["H", "2i", 0.3703, 0.7528, 0.9917]], "relaxed_in": "r²SCAN+rVV10", "starting_structure": "a measured one from the Crystallography Open Database"}, "values": {"sites": {"Mg": {"Vzz_1e21_V_per_m2": -0.48, "asymmetry": 0.4, "isotope": "25Mg", "quadrupole_coupling_size_MHz": 2.3, "highest_NQR_line_MHz": 0.67}, "C1": {"Vzz_1e21_V_per_m2": 2.23, "asymmetry": 0.73}, "C2": {"Vzz_1e21_V_per_m2": 2.55, "asymmetry": 0.28}, "C3": {"Vzz_1e21_V_per_m2": 2.03, "asymmetry": 0.2}, "O1": {"Vzz_1e21_V_per_m2": -20.8, "asymmetry": 0.89, "isotope": "17O", "quadrupole_coupling_size_MHz": 12.9, "highest_NQR_line_MHz": 3.47}, "O2": {"Vzz_1e21_V_per_m2": -14.6, "asymmetry": 0.77, "isotope": "17O", "quadrupole_coupling_size_MHz": 9.03, "highest_NQR_line_MHz": 2.48}, "O3": {"Vzz_1e21_V_per_m2": -13.8, "asymmetry": 0.8, "isotope": "17O", "quadrupole_coupling_size_MHz": 8.57, "highest_NQR_line_MHz": 2.34}, "O4": {"Vzz_1e21_V_per_m2": -20.9, "asymmetry": 0.84, "isotope": "17O", "quadrupole_coupling_size_MHz": 12.9, "highest_NQR_line_MHz": 3.51}, "O5": {"Vzz_1e21_V_per_m2": -14.6, "asymmetry": 0.76, "isotope": "17O", "quadrupole_coupling_size_MHz": 9.06, "highest_NQR_line_MHz": 2.49}, "O6": {"Vzz_1e21_V_per_m2": -22.6, "asymmetry": 0.67, "isotope": "17O", "quadrupole_coupling_size_MHz": 14.0, "highest_NQR_line_MHz": 3.91}, "O7": {"Vzz_1e21_V_per_m2": -21.8, "asymmetry": 0.75, "isotope": "17O", "quadrupole_coupling_size_MHz": 13.5, "highest_NQR_line_MHz": 3.72}, "N1": {"Vzz_1e21_V_per_m2": -1.78, "asymmetry": 0.46, "Vzz_axis": "at 58° to its shortest bond (to O)", "isotope": "14N", "quadrupole_coupling_size_MHz": 0.881, "highest_NQR_line_MHz": 0.762}, "N2": {"Vzz_1e21_V_per_m2": -1.89, "asymmetry": 0.6, "Vzz_axis": "at 61° to its shortest bond (to O)", "isotope": "14N", "quadrupole_coupling_size_MHz": 0.936, "highest_NQR_line_MHz": 0.843}, "N3": {"Vzz_1e21_V_per_m2": -8.6, "asymmetry": 0.45, "Vzz_axis": "at 41° to its shortest bond (to C)", "isotope": "14N", "quadrupole_coupling_size_MHz": 4.25, "highest_NQR_line_MHz": 3.67}, "N4": {"Vzz_1e21_V_per_m2": -8.41, "asymmetry": 0.38, "Vzz_axis": "at 44° to its shortest bond (to C)", "isotope": "14N", "quadrupole_coupling_size_MHz": 4.16, "highest_NQR_line_MHz": 3.52}, "H1": {"Vzz_1e21_V_per_m2": 3.91, "asymmetry": 0.11, "isotope": "2H", "quadrupole_coupling_size_MHz": 0.27, "highest_NQR_line_MHz": 0.21}, "H2": {"Vzz_1e21_V_per_m2": 3.83, "asymmetry": 0.12, "isotope": "2H", "quadrupole_coupling_size_MHz": 0.265, "highest_NQR_line_MHz": 0.206}, "H3": {"Vzz_1e21_V_per_m2": 2.9, "asymmetry": 0.06, "isotope": "2H", "quadrupole_coupling_size_MHz": 0.201, "highest_NQR_line_MHz": 0.153}, "H4": {"Vzz_1e21_V_per_m2": 3.14, "asymmetry": 0.14, "isotope": "2H", "quadrupole_coupling_size_MHz": 0.217, "highest_NQR_line_MHz": 0.17}, "H5": {"Vzz_1e21_V_per_m2": 3.95, "asymmetry": 0.11, "isotope": "2H", "quadrupole_coupling_size_MHz": 0.273, "highest_NQR_line_MHz": 0.212}, "H6": {"Vzz_1e21_V_per_m2": 2.96, "asymmetry": 0.16, "isotope": "2H", "quadrupole_coupling_size_MHz": 0.204, "highest_NQR_line_MHz": 0.161}, "H7": {"Vzz_1e21_V_per_m2": 4.27, "asymmetry": 0.12, "isotope": "2H", "quadrupole_coupling_size_MHz": 0.295, "highest_NQR_line_MHz": 0.23}}}, "ground_state": {"method": "r²SCAN+rVV10", "program": "dft", "energy_above_hull_meV_per_atom": 464, "magnetic_order": "none"}, "notes_on_the_results": {"notes": ["By Löwdin's projections, N2's p orbital along the axis of Vzz holds 1.13 electrons, and the two across it 1.06 each on average; N3's p orbital along the axis of Vzz holds 1.50 electrons, and the two across it 1.12 each on average; N4's p orbital along the axis of Vzz holds 1.50 electrons, and the two across it 1.12 each on average. These counts move charge from anions to cations, so they compare only between sites with like neighbours, and to about 0.03 electron. In our tests such counts followed large changes of a gradient, but not always those of about 10%.", "Where the asymmetry is near 1, Vzz's sign and axis say little.", "The remaining notes are on the crystal's structure and ground state.", "The crystal's relaxation moved far from the starting structure."]}, "run_times": {"this_property": ["r²SCAN+rVV10 single point with electric field gradients (43 atoms, 100 k-points): 27 s on 16 vCPUs (Intel Xeon).", "r²SCAN+rVV10 single point (43 atoms, 100 k-points): 29 s on 16 vCPUs (AMD EPYC).", "Together these used 15 vCPU-minutes."]}}